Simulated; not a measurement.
{"formula": "FeNi2", "space_group": "Cmcm", "property": "plasma frequency and Fermi velocity", "method": {"name": "r²SCAN", "program": "The DFT code and BoltzTraP2 26.3.1", "known_error": "In our tests on 28 metals, its plasma frequencies missed the measured ones by 13% in the median and were mostly too high, most of all in the magnets Fe and FeSn, at 1.7 and 2.6 times the measured."}, "notes": ["BoltzTraP2 interpolated the bands from 516 irreducible k-points. The sums over the Fermi surface are at 300 K, without spin–orbit coupling. The plasma frequency is Drude's, unscreened. All electrons are taken to have one mean free path λ, which isn't calculated. Correlations that make electrons heavier are left out.", "These are the figures of the magnetic order that is given, and can change much with that order.", "The remaining notes are on the crystal's structure and ground state.", "r²SCAN puts the magnetic metals Cr, Fe and Co too low in energy beside many of their compounds, so one that has been made can seem unstable, most of all where that element is among its competing phases.", "r²SCAN can give a metal moments that are too large, or that the real one lacks, and can choose the wrong order."], "structure": {"cell": {"a": 3.491, "b": 10.627, "c": 3.553}, "sites": [["Fe", "4c", 0, 0.0887, 0.25], ["Ni", "4c", 0, 0.4176, 0.25], ["Ni", "4c", 0, 0.7497, 0.25]], "relaxed_in": "r²SCAN", "starting_structure": "a calculated one from the Alexandria database"}, "values": {"plasma_frequency_eV": 6.4, "rms_fermi_velocity_1e5_m_per_s": 5.48, "resistivity_times_mean_free_path_1e-16_ohm_m2": 9.24, "lowest_plasma_frequency_eV": 6.3, "highest_plasma_frequency_eV": 6.55, "resistivity_times_mean_free_path_along_best_axis_1e-16_ohm_m2": 8.07, "resistivity_times_mean_free_path_along_worst_axis_1e-16_ohm_m2": 10.8, "spin_polarisation_of_current_percent": 73}, "ground_state": {"method": "r²SCAN", "program": "dft", "energy_above_hull_meV_per_atom": 21, "magnetic_order": "ferromagnetic"}, "notes_on_the_results": {"notes": ["The plasma frequency is 6.55 eV along c, 6.36 along a and 6.30 along b, with a root mean square of 6.40.", "The resistivity times λ is 8.07 × 10⁻¹⁶ Ω m² along c, 9.24 along a and 10.8 along b, with a harmonic mean of 9.24.", "The mean plasma frequency is 5.96 eV for the majority spin and 2.34 eV for the minority spin, which add in squares. In these sums the two spins have 0.13 and 0.44 states per eV and atom, with root-mean-square velocities of 10.7 and 2.27 × 10⁵ m/s. With one relaxation time, the current's spin polarisation is 73%, in favour of the majority spin.", "The remaining notes are on the crystal's structure and ground state.", "Another structure of this formula, one from Alexandria in space group I4_1/amd, lies 5 meV per atom below the crystal."]}, "run_times": {"this_property": ["r²SCAN single point with band energies, 3 runs (6 atoms, 1,344 k-points, spin-polarised): from 14 s (bands at 216 k-points) to 20 s (bands at 516 k-points) on 16 vCPUs (AMD EPYC), summing to 53 s.", "BoltzTraP2, band interpolation and Boltzmann transport, 2 runs (6 atoms, 14 bands): 28 s (516 irreducible k-points) and 29 s (216 irreducible k-points) on 4 vCPUs (AMD EPYC).", "Together these used 18 vCPU-minutes."]}}